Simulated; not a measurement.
{"formula": "Sc6InS3", "space_group": "P2_1/m", "property": "surface energy and work function", "of": {"face": "(0 0 1)", "termination": "half a plane of Sc, with half a plane of S at 1.01 Å, half a plane of Sc at 1.16 Å, half a plane of Sc at 1.88 Å, half a plane of S at 2.04 Å, half a plane of Sc at 3.04 Å and In at 3.46 Å beneath it as cut"}, "method": {"name": "r²SCAN on a slab", "program": "dft", "known_error": "In our r²SCAN tests on four faces of Fe and Ni, work functions were 0.25 to 1.0 eV too low, and Fe's mean surface energy matched measurement; other magnets' are untested."}, "notes": ["The slab was started in the crystal's magnetic order, and no other was tried at the face.", "The surface stress is rough: in our test on one face of a metal, it went from 0.8 to 1.9 N/m with the mesh and the thickness.", "The cut isn't flat, but goes round some atoms.", "The slab is bare and stoichiometric. A learned potential (PET-OMat) chose its cut and starting positions, from which r²SCAN relaxed it, with its middle held. A reconstruction may have been missed, and no other thickness was tried."], "caution": "The crystal's structure or ground state is in some doubt; see the notes after the results.", "structure": {"cell": {"a": 10.609, "b": 3.551, "c": 11.287, "beta": 103.66}, "sites": [["Sc", "2e", 0.0284, 0.25, 0.1386], ["Sc", "2e", 0.1997, 0.25, 0.7455], ["Sc", "2e", 0.3153, 0.25, 0.2751], ["Sc", "2e", 0.4169, 0.25, 0.594], ["Sc", "2e", 0.6845, 0.25, 0.9668], ["Sc", "2e", 0.8733, 0.25, 0.5413], ["In", "2e", 0.551, 0.25, 0.1765], ["S", "2e", 0.1378, 0.25, 0.9531], ["S", "2e", 0.6458, 0.25, 0.5657], ["S", "2e", 0.9673, 0.25, 0.3497]], "relaxed_in": "r²SCAN", "starting_structure": "a calculated one from the Alexandria database", "slab": {"atoms": 40, "thickness_A": 11.0, "surface_cell": {"a": 3.55, "b": 21.22, "gamma": 90.0}}}, "values": {"surface_energy_J_per_m2": 1.19, "work_function_eV": 3.33, "tensile_surface_stress_averaged_over_directions_N_per_m": 0.6, "outer_atoms_move_out_from_slab_middle_A": {"Sc": -0.07}}, "ground_state": {"method": "r²SCAN", "program": "dft", "energy_above_hull_meV_per_atom": 94, "magnetic_order": "antiferromagnetic", "kind_of_order_is_decided_in_this_method": false}, "notes_on_the_results": {"notes": ["The cut breaks 18.6 Sc–Sc (3.07 to 3.65 Å), 8.0 Sc–In (3.03 to 3.18 Å) and 5.3 Sc–S (2.58 to 2.61 Å) bonds per nm², for the two new faces together.", "Another cut of this face gives 1.16 J/m², as the mean of its two sides.", "The remaining notes are on the crystal's structure and ground state.", "The magnetic order is undecided, since the lowest states are too close to rank with confidence. DFT often gives a metal weak moments that the real one lacks, so this one's may not be real."]}, "run_times": {"this_property": ["The learned potential PET-OMat, first guess at the structure, which DFT may not use (40 atoms): 9 s on 4 vCPUs (Intel Xeon).", "The learned potential PET-OMat, screening and relaxations of candidate slabs, 5 runs: from 2.0 min (at most 96 atoms, 1 face) to 3.6 min (at most 144 atoms, 4 faces) on 16 vCPUs, summing to 14 min.", "r²SCAN relaxation in a fixed cell, 5 runs (spin-polarised, cell with vacuum): from 3.6 min (40 atoms, 22 k-points, 5 steps) to 17 min (80 atoms, 22 k-points, 7 steps) on 16 vCPUs, summing to 38 min.", "r²SCAN single point, 8 runs (spin-polarised): from 3.9 min (40 atoms, 336 k-points) to 14 min (80 atoms, 32 k-points, cell with vacuum) on 16 vCPUs, summing to 57 min.", "Together these used 29 vCPU-hours.", "These runs were for 5 cuts of its faces together."]}}